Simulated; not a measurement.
{"material": "amorphous SiO₂/largely crystalline HfO₂ with an oxide layer of 50% Ge and 50% La", "family": "dipole layers between amorphous silica and largely crystalline hafnia", "design": {"dopant": "Ge", "codopant": "La", "share": 50}, "added_cations_1e14_per_cm2": {"Ge": 3.63, "La": 3.63}, "method": "Learned potentials made this structure. NEP89 quenched the two films, and PET-MAD relaxed them, and then, with every mass set to 25 u, melted the middle of the stack at 5000 K, held it at 3200 K for 4.5 ps, cooled it to 1400 K in 9 ps and then to 100 K, and relaxed it. r²SCAN at 500 eV (PAW, Γ point, dipole correction) then relaxed it for up to 12 steps, towards 0.12 eV/Å. Atoms tagged 0 stayed where the potentials put them, and those tagged 2 moved as one body. The undoped stacks' and crystalline oxides' values were calculated beforehand in the DFT code, with the same PAW files. A threshold shift is the vacuum step of a blank, which is the same stack with a layer of HfO₂, less this stack's.", "check_against_measurements": "This method missed its check: for six elements, differences between mean shifts were 0.32 V off, where 0.25 was allowed and predicting no change gives 0.44. That supports a large change's direction, and not its size. The other quantities are unchecked. No measured shift was compared for Ge.", "limits": "There is no silicon channel, gate metal or fixed charge, and the layer was put at the interface by hand. The potentials have no explicit long-range electrostatics. PET-MAD's energies favour large dipoles more than r²SCAN's do, so it probably exaggerates differences between layers. The slab's free faces can set its gap. The melt's height is fixed by an assumed volume for each oxide, which the added thickness mostly repeats.", "note": "This is one small glass. Its step scatters from glass to glass by 0.6 to 1.2 V, depending on the layer, so only the mean of many is a prediction. A state's shares are as the DFT code divides it among the atoms, and another division would give other shares.", "zero_of_the_shifts": "The blank only adds HfO₂ to HfO₂, which should shift nothing, yet its vacuum step lies 0.26 ± 0.05 V from that of the stack with no layer, for an unknown cause. So the zero of these shifts is unsure by about that much, and those from the blank were mostly more negative than the measured ones.", "threshold_shift_of_all_cells_V": {"mean": -0.325, "standard_error": 0.071, "cells": 128, "mean_from_the_stack_with_no_layer": -0.06}, "r2SCAN": {"vacuum_step_hafnia_less_silica_eV": 0.459, "slab_gap_eV": 3.826, "highest_filled_state_shares": {"Si": 0.0, "O": 0.96, "Hf": 0.04, "Ge": 0.0, "La": 0.0}, "lowest_empty_state_shares": {"Si": 0.09, "O": 0.6, "Hf": 0.09, "Ge": 0.17, "La": 0.06}, "threshold_shift_V": -0.855, "largest_force_left_eV_per_angstrom": 0.078, "dopants": {"Ge": {"effective_coordination_number": 3.98, "oxygen_bond_angstrom": 1.762, "share_of_its_oxygens_on_Si": 0.5, "share_of_its_oxygens_on_Hf": 0.5}, "La": {"effective_coordination_number": 5.22, "oxygen_bond_angstrom": 2.438, "share_of_its_oxygens_on_Si": 0.27, "share_of_its_oxygens_on_Hf": 0.86}}, "Si_O_Si_bridges": 38, "oxygens_on_one_Si": 20, "O_O_bonds": 0}, "structure_from_the_learned_potentials": {"cell_angstrom": [10.5, 10.5, 30.0], "elements": "Si O O Si Si Si Si O O Si Si O Si O O O O O O Si O O Si O O O O Si O Si O Si O O O O O O Si O O O Si O Si O Si Si O Si O Si Si O O Si O O O O O O O Si O Si O O O O O O O O O O Hf O O O O O O Hf Hf O Hf Hf Hf Hf O Hf O O Hf Hf Hf O O O O O O Hf Hf O O O O O O O Hf O O Hf O O O O O Hf O Hf O O O O O O O Hf O Hf O Hf Hf O O O Hf O Hf Hf Ge O O O O O Ge O O O O O O Ge O La O La Ge La O La", "tags": "1110011111001010100011011001101010001010101110000111001010011011011101011112112112111111121112112111212211211121221112212111221212211211211122111111111111111111111111", "positions_angstrom": [[0.126, 8.802, 13.475], [7.056, 2.105, 13.011], [4.079, 8.814, 12.214], [3.596, 3.694, 6.44], [5.059, 10.08, 8.26], [7.542, 8.143, 13.459], [3.852, 1.217, 15.419], [8.696, 0.442, 11.587], [9.11, 5.041, 13.658], [3.402, 5.998, 10.661], [6.963, 6.134, 8.028], [6.933, 4.547, 8.318], [9.627, 9.843, 10.785], [4.485, 0.013, 5.05], [5.22, 4.169, 13.048], [4.47, 0.942, 7.564], [2.704, 2.743, 12.553], [0.477, 1.61, 7.707], [4.698, 9.013, 7.112], [1.615, 8.083, 6.899], [4.617, 0.921, 12.158], [10.092, 5.764, 9.175], [4.222, 6.594, 6.393], [0.367, 4.775, 11.443], [8.064, 3.339, 10.622], [10.227, 4.294, 7.049], [6.672, 10.283, 8.427], [4.635, 8.675, 10.697], [4.079, 4.546, 10.431], [5.058, 1.201, 6.047], [6.983, 7.056, 14.469], [3.952, 9.093, 5.648], [10.326, 0.137, 9.59], [4.401, 7.62, 5.112], [2.312, 8.982, 5.69], [0.42, 6.954, 6.827], [2.009, 6.103, 9.883], [8.428, 6.353, 7.325], [4.245, 3.228, 9.49], [5.656, 6.439, 7.135], [10.489, 8.972, 11.853], [4.059, 3.789, 7.988], [3.145, 1.469, 11.62], [3.325, 2.035, 10.105], [7.194, 3.237, 9.228], [4.502, 2.638, 5.596], [7.608, 0.792, 7.528], [0.862, 3.185, 7.524], [8.03, 2.126, 8.399], [7.453, 7.954, 10.523], [8.714, 8.77, 9.983], [0.819, 5.021, 9.905], [9.959, 5.845, 7.566], [2.048, 3.235, 6.424], [7.314, 8.14, 17.225], [10.395, 0.1, 7.961], [4.331, 7.199, 10.157], [1.39, 3.783, 8.951], [3.802, 5.15, 5.792], [4.179, 9.763, 9.584], [1.89, 0.56, 12.043], [8.996, 0.065, 7.099], [6.275, 3.024, 17.833], [6.061, 3.069, 13.856], [0.916, 9.347, 7.7], [10.307, 4.306, 12.902], [5.752, 2.655, 9.649], [6.215, 8.954, 10.748], [6.688, 1.162, 6.212], [6.994, 6.856, 9.462], [2.917, 7.122, 7.308], [9.898, 2.695, 12.537], [2.364, 1.778, 15.17], [6.141, 3.993, 20.581], [0.907, 1.629, 17.893], [6.833, 0.336, 24.95], [1.032, 1.631, 13.673], [8.016, 0.224, 18.302], [8.763, 6.113, 23.31], [0.374, 10.268, 14.119], [0.222, 5.874, 19.853], [10.027, 4.072, 22.569], [9.003, 2.64, 17.843], [7.108, 10.163, 20.241], [3.257, 4.511, 13.311], [2.231, 7.825, 19.099], [2.47, 1.948, 19.134], [5.761, 5.957, 20.288], [0.248, 2.486, 21.662], [5.361, 5.913, 23.82], [9.308, 7.644, 21.165], [5.666, 2.352, 21.806], [4.827, 2.344, 14.704], [3.673, 9.504, 23.778], [2.013, 5.553, 19.035], [10.422, 6.031, 21.955], [7.7, 7.691, 22.604], [3.878, 10.326, 21.107], [9.1, 10.198, 20.513], [1.716, 8.898, 16.388], [6.745, 4.914, 24.794], [5.076, 7.228, 18.776], [0.465, 7.614, 23.074], [5.593, 9.955, 23.76], [2.403, 7.187, 15.632], [6.682, 8.278, 20.848], [7.507, 2.779, 22.86], [6.398, 6.124, 22.14], [6.581, 9.481, 13.455], [3.753, 7.674, 21.471], [2.085, 2.576, 22.695], [1.588, 6.102, 17.119], [2.837, 0.648, 22.522], [6.159, 7.983, 23.93], [10.066, 1.978, 15.127], [3.981, 8.852, 19.826], [3.753, 5.287, 20.096], [6.478, 0.368, 22.143], [4.719, 4.2, 22.797], [4.274, 7.71, 16.217], [3.606, 6.644, 24.322], [3.026, 4.126, 21.75], [9.219, 2.543, 20.327], [9.802, 1.036, 18.993], [8.642, 9.37, 23.221], [9.986, 0.904, 22.665], [1.535, 3.622, 20.269], [8.998, 2.5, 24.899], [4.177, 1.406, 17.007], [1.934, 5.739, 22.288], [4.553, 1.39, 23.346], [7.645, 3.453, 19.252], [6.816, 0.669, 15.921], [8.275, 1.029, 23.781], [3.267, 5.304, 15.099], [10.226, 9.396, 22.049], [8.399, 4.156, 23.995], [6.613, 1.658, 19.984], [1.116, 1.011, 20.452], [7.546, 5.549, 19.294], [2.556, 7.772, 23.078], [1.552, 9.703, 22.826], [7.847, 5.468, 15.275], [6.158, 1.001, 17.695], [4.93, 10.012, 13.178], [3.866, 2.424, 20.694], [5.532, 9.924, 18.882], [3.098, 6.095, 12.237], [4.132, 10.283, 14.71], [6.202, 5.732, 16.662], [5.752, 7.39, 17.108], [2.786, 10.298, 18.726], [9.024, 8.619, 14.024], [9.196, 5.515, 16.693], [6.893, 3.749, 15.053], [7.769, 7.428, 12.019], [1.068, 4.048, 13.906], [1.589, 9.189, 18.071], [10.378, 9.494, 18.275], [9.068, 7.156, 18.514], [1.112, 7.664, 14.055], [0.3, 3.571, 16.56], [8.354, 2.126, 11.854], [4.61, 4.079, 16.68], [2.61, 3.753, 17.988], [8.918, 0.109, 15.81]]}, "structure_after_r2SCAN": {"cell_angstrom": [10.5, 10.5, 30.0], "elements": "Si O O Si Si Si Si O O Si Si O Si O O O O O O Si O O Si O O O O Si O Si O Si O O O O O O Si O O O Si O Si O Si Si O Si O Si Si O O Si O O O O O O O Si O Si O O O O O O O O O O Hf O O O O O O Hf Hf O Hf Hf Hf Hf O Hf O O Hf Hf Hf O O O O O O Hf Hf O O O O O O O Hf O O Hf O O O O O Hf O Hf O O O O O O O Hf O Hf O Hf Hf O O O Hf O Hf Hf Ge O O O O O Ge O O O O O O Ge O La O La Ge La O La", "tags": "1110011111001010100011011001101010001010101110000111001010011011011101011112112112111111121112112111212211211121221112212111221212211211211122111111111111111111111111", "positions_angstrom": [[0.288, 8.889, 13.477], [7.192, 2.271, 13.02], [4.235, 8.902, 12.313], [3.596, 3.694, 6.44], [5.059, 10.08, 8.26], [7.705, 8.206, 13.449], [4.132, 1.451, 15.449], [8.778, 0.496, 11.604], [9.306, 5.145, 13.658], [3.434, 6.034, 10.674], [6.963, 6.134, 8.028], [6.933, 4.547, 8.318], [9.696, 9.881, 10.805], [4.485, 0.013, 5.05], [5.427, 4.402, 12.986], [4.47, 0.942, 7.564], [2.912, 2.805, 12.596], [0.477, 1.61, 7.707], [4.698, 9.013, 7.112], [1.615, 8.083, 6.899], [4.797, 0.988, 12.11], [10.127, 5.782, 9.17], [4.222, 6.594, 6.393], [0.45, 4.79, 11.423], [8.159, 3.367, 10.596], [10.227, 4.294, 7.049], [6.672, 10.283, 8.427], [4.702, 8.732, 10.764], [4.15, 4.609, 10.404], [5.058, 1.201, 6.047], [7.14, 7.147, 14.483], [3.952, 9.093, 5.648], [10.363, 0.166, 9.585], [4.401, 7.62, 5.112], [2.312, 8.982, 5.69], [0.42, 6.954, 6.827], [2.062, 6.12, 9.851], [8.428, 6.353, 7.325], [4.287, 3.266, 9.5], [5.656, 6.439, 7.135], [10.614, 9.043, 11.85], [4.059, 3.789, 7.988], [3.291, 1.524, 11.656], [3.37, 2.084, 10.126], [7.233, 3.252, 9.243], [4.502, 2.638, 5.596], [7.608, 0.792, 7.528], [0.862, 3.185, 7.524], [8.03, 2.126, 8.399], [7.514, 7.975, 10.523], [8.781, 8.802, 10.006], [0.868, 5.046, 9.889], [9.959, 5.845, 7.566], [2.048, 3.235, 6.424], [7.706, 8.473, 17.084], [10.395, 0.1, 7.961], [4.357, 7.262, 10.233], [1.39, 3.783, 8.951], [3.802, 5.15, 5.792], [4.223, 9.78, 9.612], [2.066, 0.606, 12.123], [8.996, 0.065, 7.099], [6.65, 3.363, 17.871], [6.251, 3.313, 13.832], [0.916, 9.347, 7.7], [10.457, 4.344, 12.906], [5.791, 2.686, 9.672], [6.286, 8.984, 10.751], [6.688, 1.162, 6.212], [7.033, 6.888, 9.45], [2.917, 7.122, 7.308], [10.015, 2.737, 12.581], [2.595, 1.864, 15.217], [6.545, 4.406, 20.623], [1.319, 2.037, 17.964], [7.237, 0.749, 24.989], [1.225, 1.708, 13.761], [8.398, 0.622, 18.293], [9.167, 6.525, 23.349], [0.475, 10.362, 14.12], [0.605, 6.26, 19.898], [10.431, 4.485, 22.608], [9.406, 3.066, 17.897], [7.52, 10.569, 20.288], [3.45, 4.578, 13.359], [2.637, 8.183, 19.111], [2.882, 2.316, 19.207], [6.16, 6.353, 20.326], [0.638, 2.896, 21.696], [5.765, 6.325, 23.859], [9.716, 8.062, 21.211], [6.073, 2.767, 21.851], [4.968, 2.639, 14.651], [4.078, 9.917, 23.817], [2.398, 5.894, 19.095], [10.818, 6.449, 22.009], [8.104, 8.103, 22.643], [4.244, 10.752, 21.104], [9.52, 10.608, 20.52], [2.214, 9.176, 16.384], [7.15, 5.327, 24.833], [5.524, 7.637, 18.786], [0.87, 8.026, 23.113], [5.997, 10.368, 23.799], [2.693, 7.393, 15.652], [7.077, 8.707, 20.901], [7.911, 3.192, 22.9], [6.801, 6.536, 22.172], [6.789, 9.571, 13.439], [4.165, 8.094, 21.503], [2.489, 2.988, 22.734], [1.854, 6.437, 17.189], [3.242, 1.06, 22.562], [6.563, 8.396, 23.969], [10.344, 2.07, 15.242], [4.376, 9.251, 19.854], [4.157, 5.694, 20.129], [6.883, 0.781, 22.182], [5.123, 4.612, 22.836], [4.63, 7.746, 16.192], [4.011, 7.057, 24.361], [3.426, 4.536, 21.808], [9.624, 2.937, 20.353], [10.197, 1.434, 18.996], [9.046, 9.783, 23.26], [10.39, 1.317, 22.704], [1.943, 4.029, 20.312], [9.402, 2.912, 24.938], [4.534, 1.74, 17.004], [2.338, 6.151, 22.327], [4.958, 1.803, 23.386], [8.03, 3.831, 19.29], [7.099, 0.967, 15.93], [8.679, 1.441, 23.82], [3.389, 5.419, 15.127], [10.632, 9.811, 22.087], [8.804, 4.568, 24.034], [7.041, 2.065, 20.045], [1.519, 1.413, 20.5], [7.972, 5.94, 19.338], [2.961, 8.184, 23.117], [1.956, 10.115, 22.865], [8.135, 5.652, 15.309], [6.518, 1.358, 17.712], [5.144, 10.139, 13.192], [4.274, 2.838, 20.741], [5.933, 10.328, 18.941], [3.106, 6.104, 12.245], [4.482, 10.515, 14.766], [6.639, 5.976, 16.805], [6.15, 7.665, 17.097], [3.15, 10.654, 18.736], [9.202, 8.626, 14.006], [9.561, 5.788, 16.644], [7.066, 3.996, 15.041], [7.856, 7.454, 12.014], [1.231, 4.089, 13.888], [1.993, 9.52, 18.052], [10.775, 9.857, 18.194], [9.512, 7.415, 18.463], [1.318, 7.821, 14.106], [0.669, 3.825, 16.536], [8.484, 2.192, 11.863], [4.956, 4.402, 16.697], [3.028, 4.119, 18.036], [9.125, 0.153, 15.873]]}, "run_times": ["melt and quench of 2 cells with the learned potential PET-MAD, 64 runs (166 atoms): 2,904 to 7,029 s each on 4 vCPUs (AMD EPYC, Intel Xeon).", "r²SCAN relaxation, 128 runs (166 atoms): 100 to 1,535 s each on 16 vCPUs (AMD EPYC, Intel Xeon).", "HSE06 single point, 4 runs (166 atoms): 404 to 807 s each on 16 vCPUs (AMD EPYC, Intel Xeon)."]}